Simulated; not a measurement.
{"formula": "Ag2AlBO4", "space_group": "I-4", "property": "Seebeck coefficient against doping and temperature", "of": {"carriers": "electrons"}, "method": {"name": "Boltzmann equation at a constant relaxation time, on HSE06's bands with spin–orbit coupling, as our own script fitted them to its levels and r²SCAN's", "program": "The DFT code and BoltzTraP2 26.3.1", "known_error": "In our only tests with gaps over 1 eV in r²SCAN, on three oxides and TiCoSb, whose gaps reach 2.2 eV, it fell short of all 14 measured coefficients, typically by a third."}, "notes": ["BoltzTraP2 interpolated the bands from 296 k-points that symmetry leaves distinct, and misses further points near the edges by about 1 meV.", "Each mass is that of one parabolic band with as many electrons and the same conductivity or Seebeck coefficient.", "The values without an axis are for grains of all orientations side by side.", "While one sign of carrier conducts, the coefficient depends on how the relaxation time changes with energy, and not on its length. The second set of values has scattering in proportion to the density of states, which in doped crystals missed measurements by more, nearly always falling short, and sometimes had the wrong sign.", "The highest power factor is sought among the dopings of 10¹⁷ to 10²¹ per cm³ that give the coefficient the carriers' own sign, and leave the Fermi level within 0.5 eV of the gap.", "Doping only moves the Fermi level in the static crystal's bands, which is crude at 10²¹ per cm³. Phonon drag and polarons are left out, and whether the crystal can be so doped or so heated isn't calculated.", "The remaining notes are on the crystal's structure and ground state.", "r²SCAN puts Cu's and Ag's filled d levels too high, so such a compound's gap is typically 0.8 to 1.5 eV too narrow, and can close."], "caution": "Some of these results are doubtful; see the notes after them.", "values": {"net_doping_per_cm3": [1e+18, 1e+19, 1e+20, 1e+21], "seebeck_coefficient_microvolt_per_K": {"300 K": [-378, -190, -57, null], "600 K": [-469, -274, -107, null], "900 K": [-522, -326, -146, null]}, "seebeck_coefficient_with_scattering_by_density_of_states_microvolt_per_K": {"300 K": [-328, -149, -36, null], "600 K": [-420, -228, -72, null], "900 K": [-472, -277, -105, null]}, "seebeck_coefficient_by_axis_microvolt_per_K": {"a": {"300 K": [-378, -190, -57, null], "600 K": [-469, -274, -107, null], "900 K": [-522, -326, -146, null]}, "c": {"300 K": [-378, -190, -57, null], "600 K": [-469, -274, -107, null], "900 K": [-523, -326, -147, null]}}, "conductivity_over_relaxation_time_1e18_per_ohm_m_s": {"300 K": [0.068, 0.67, 6.4, null], "600 K": [0.066, 0.66, 6.3, null], "900 K": [0.064, 0.64, 6.2, null]}, "conductivity_over_relaxation_time_by_axis_1e18_per_ohm_m_s": {"a": {"300 K": [0.071, 0.71, 6.8, null], "600 K": [0.069, 0.69, 6.7, null], "900 K": [0.068, 0.67, 6.5, null]}, "c": {"300 K": [0.061, 0.6, 5.8, null], "600 K": [0.059, 0.59, 5.7, null], "900 K": [0.058, 0.58, 5.6, null]}}, "fermi_level_above_the_conduction_band_bottom_eV": {"300 K": [-0.05, 0.02, 0.18, null], "600 K": [-0.15, -0.02, 0.17, null], "900 K": [-0.28, -0.09, 0.15, null]}, "conductivity_mass_in_electron_masses": {"300 K": [0.41, 0.42, 0.44, null], "600 K": [0.43, 0.43, 0.44, null], "900 K": [0.44, 0.44, 0.45, null]}, "seebeck_mass_in_electron_masses": {"300 K": [0.41, 0.41, 0.42, null], "600 K": [0.41, 0.41, 0.42, null], "900 K": [0.42, 0.42, 0.42, null]}, "highest_power_factor_over_relaxation_time_1e10_W_per_m_K2_s": {"300 K": 2.7, "600 K": 7.4, "900 K": 13}, "doping_at_that_power_factor_per_cm3": {"300 K": 2e+19, "600 K": 6e+19, "900 K": 1e+20}, "seebeck_coefficient_at_that_power_factor_microvolt_per_K": {"300 K": -129, "600 K": -135, "900 K": -134}, "gap_of_these_bands_eV": 2.44}, "structure": {"cell": {"a": 4.837, "c": 7.427}, "sites": [["Ag", "2a", 0, 0, 0], ["Ag", "2c", 0, 0.5, 0.25], ["Al", "2b", 0, 0, 0.5], ["B", "2d", 0, 0.5, 0.75], ["O", "8g", 0.1141, 0.2762, 0.6354]], "relaxed_in": "r²SCAN", "starting_structure": "a calculated one from the Alexandria database"}, "ground_state": {"method": "r²SCAN", "program": "dft", "energy_above_hull_meV_per_atom": 71, "magnetic_order": "none"}, "notes_on_the_results": {"notes": ["The bands are r²SCAN's, corrected by a fit to HSE06's own levels at 60 k-points. Near the edges the fit misses a point that is left out of it by about 1 meV, on average.", "The bands have a gap of 2.44 eV, against a gap of 1.29 eV in r²SCAN with spin–orbit coupling.", "Within 0.3 eV of their bottom, the conduction bands have minima at Γ (one valley).", "A null Seebeck coefficient at one doping is where the Fermi level would lie over 0.5 eV beyond the gap, which wasn't calculated."]}, "run_times": {"this_property": ["r²SCAN+SOC single point with band energies, 3 runs (8 atoms, 5×5×5 k-mesh): from 10 s (bands at 67 k-points) to 16 s (bands at 157 k-points) on 16 vCPUs (AMD EPYC), summing to 39 s.", "r²SCAN+SOC single point with band energies, 2 runs (8 atoms, 5×5×5 k-mesh): 12 s (bands at 14 k-points) and 14 s (bands at 24 k-points) on 4 vCPUs (AMD EPYC).", "Gaussian-process model of a hybrid's correction to the bands, 3 runs: 2 to 4 s each on 4 vCPUs (AMD EPYC), summing to 8 s.", "HSE06+SOC single point with band energies, 2 runs (8 atoms, 4×4×4 k-mesh, light settings): 43 s (bands at 20 k-points) and 56 s (bands at 26 k-points) on 16 vCPUs (AMD EPYC).", "BoltzTraP2, band interpolation and Boltzmann transport (8 atoms, 12 bands, 296 irreducible k-points): 11 s on 4 vCPUs (AMD EPYC).", "BoltzTraP2, band interpolation and search for valleys (8 atoms, 12 bands, 296 irreducible k-points): 5 s on 4 vCPUs (AMD EPYC).", "Together these used 40 vCPU-minutes."]}}